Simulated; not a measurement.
{"formula": "V6Mn5Co", "space_group": "Immm", "property": "relaxed structure and formation energy", "method": {"name": "r²SCAN", "program": "dft", "known_error": "On magnetic metals in our tests, it missed measured formation enthalpies by 0.08 eV per atom and volumes by 2% on average. Its competing phases and elements may have used any of our builds. Put on one zero, their energies agreed within 0.13 meV per atom in nine of ten, but about one magnetic run in fifty ended in another state."}, "notes": ["A learned potential took the relaxation's first steps, and DFT finished it. No distortion of lower symmetry was looked for, except any that an order of spins or orbitals brings, so the crystal may be unstable against one.", "The hull is built from a list of measured and predicted phases of these elements, in the same method. Most of those were relaxed by a learned potential and then loosely by DFT, which in a few left the potential's cell as it was.", "In our tests the cohesive energies of 22 transition metals missed by 0.4 eV per atom on average, and a compound carries its elements' errors in proportion.", "The states at the Fermi level are averaged over about 0.1 eV.", "A label such as V1 counts that element's sites, in the structure's order.", "The formation energy is relative to bcc V, antiferromagnetic δ-Mn (lower in r²SCAN than its usual form) and ferromagnetic fcc Co (lower in r²SCAN than its usual form).", "Our list of phases has no other structure of this formula, so none was compared.", "r²SCAN puts the magnetic metals Cr, Fe and Co too low in energy beside many of their compounds, so one that has been made can seem unstable, most of all where that element is among its competing phases. In our tests, the formation energies of CoSb, Co₂P, Zr₂Co, HfCo₂, FeGe, FeSi and Cr₃Si lay about 0.1 to 0.2 eV per atom above measured ones, but those of Pt's alloys with Cr or Fe (CrPt₃, FePt, FePt₃ and Fe₃Pt) lay about as far below.", "r²SCAN can give a metal moments that are too large, or that the real one lacks, and can choose the wrong order.", "r²SCAN's large moments on V made several metals' volumes over 5% too large in our tests."], "caution": "Some of these results are doubtful; see the notes after them.", "structure": {"cell": {"a": 4.158, "b": 5.905, "c": 12.482}, "sites": [["V", "4g", 0, 0.2514, 0], ["V", "8l", 0, 0.2491, 0.3344], ["Mn", "2b", 0, 0.5, 0.5], ["Mn", "4i", 0, 0, 0.1673], ["Mn", "4j", 0.5, 0, 0.3355], ["Co", "2c", 0.5, 0.5, 0]], "relaxed_in": "r²SCAN", "before_relaxation": {"source": "a calculated one from the Alexandria database", "space_group": "Immm", "cell": {"a": 4.078, "b": 5.758, "c": 12.163}, "sites": [["V", "4g", 0, 0.2467, 0], ["V", "8l", 0, 0.2513, 0.3322], ["Mn", "2b", 0, 0.5, 0.5], ["Mn", "4i", 0, 0, 0.167], ["Mn", "4j", 0.5, 0, 0.3348], ["Co", "2c", 0.5, 0.5, 0]]}}, "values": {"formation_energy_eV_per_atom": -0.172, "energy_above_hull_meV_per_atom": 43, "cohesive_energy_eV_per_atom": 4.25, "band_gap_eV": 0.0, "states_at_fermi_level_per_eV_per_atom": 0.51, "unenhanced_sommerfeld_coefficient_mJ_per_K2_per_mol_of_atoms": 1.2, "density_g_per_cm3": 6.93, "volume_Å3_per_atom": 12.77, "magnetic_order": "ferrimagnetic", "kind_of_order_is_decided_in_this_method": false, "net_moment_μB_per_formula_unit": 1.33, "dimensions_of_bonding": 3, "is_polar": false, "nearest_neighbours_Å": {"V–Mn": 2.52, "V–Co": 2.54}, "neighbours": {"V1": "6 Mn (2 at 2.52, 2 at 2.55 and 2 at 2.56 Å), 2 Co at 2.54 Å and 6 V (4 at 2.93, 1 at 2.94 and 1 at 2.97 Å)", "V2": "1 Co at 2.54 Å, 7 Mn (1 at 2.54, 5 at 2.55 and 1 at 2.59 Å) and 6 V (2 at 2.93, 1 at 2.94 and 3 at 2.96 Å)", "Mn1": "8 V (4 at 2.54 and 4 at 2.55 Å), 4 Mn at 2.95 Å and 2 Co at 2.95 Å", "Mn2": "8 V (6 at 2.55 and 2 at 2.56 Å) and 6 Mn at 2.95 Å", "Mn3": "8 V (2 at 2.52, 4 at 2.55 and 2 at 2.59 Å), 2 Co at 2.92 Å and 4 Mn at 2.95 Å", "Co": "8 V at 2.54 Å and 6 Mn (4 at 2.92 and 2 at 2.95 Å)"}, "lowest_mixture_of_other_formulas": [{"formula": "VMn", "space_group": "Pm-3m", "share_of_atoms": 0.778, "formation_energy_eV_per_atom": -0.224, "structure_is_from": "the Materials Project"}, {"formula": "V3Co", "space_group": "Pm-3n", "share_of_atoms": 0.111, "formation_energy_eV_per_atom": -0.16, "structure_is_from": "the Materials Project"}, {"formula": "VMnCo2", "space_group": "Fm-3m", "share_of_atoms": 0.111, "formation_energy_eV_per_atom": -0.212, "structure_is_from": "our own calculations"}], "energy_above_that_mixture_meV_per_atom": 43}, "notes_on_the_results": {"notes": ["The magnetic order is undecided, since the lowest states are too close to rank with confidence."]}, "run_times": {"relaxation_and_ground_state": ["The learned potential PET-OMat, first guess at the structure, which DFT may not use (12 atoms): 8 s on 4 vCPUs (Intel Xeon).", "r²SCAN single point (12 atoms, 64 k-points, spin-polarised): 3.9 min on 4 vCPUs (AMD EPYC).", "r²SCAN single point (12 atoms, 243 k-points, spin-polarised, light settings): 24 s on 16 vCPUs (AMD EPYC).", "r²SCAN relaxation, 4 runs: from 19 s (12 atoms, 243 k-points, 6 steps) to 41 s (24 atoms, 150 k-points, spin-polarised, 7 steps) on 16 vCPUs (AMD EPYC), summing to 1.9 min.", "r²SCAN single point (12 atoms, 320 k-points, light settings): 14 s on 4 vCPUs (AMD EPYC).", "r²SCAN single point, 70 runs (spin-polarised): from 7 s (12 atoms, 320 k-points, light settings) to 35 s (24 atoms, 160 k-points, light settings) on 16 vCPUs, summing to 20 min.", "r²SCAN single point with band energies (12 atoms, 560 k-points, bands at 249 k-points, spin-polarised): 33 s on 16 vCPUs (AMD EPYC).", "Together these used 6.4 vCPU-hours."]}}